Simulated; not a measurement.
{"formula": "BaZrF6", "space_group": "Cmme", "property": "point defect", "of": {"defect": "Zr on Ba's site"}, "method": {"name": "r²SCAN supercell at one k-point, searched from several starting structures in PBEsol, corrected for its size, and set against HSE06's band edges", "program": "VASP 6.6.1, with our DFT code for the band edges and the permittivity, and pydefect 0.10.1 for the correction"}, "notes": ["Charges from +3 to −2 were calculated, in a supercell of 96 atoms whose images lie 10.9 Å apart. There, at one mean-value k-point, away from Γ, VASP relaxed 24 defect structures with PBEsol, and then, with r²SCAN, the best at each charge that the defect held. A relaxation stops, often at its first step in the second functional, once it is predicted to gain under 4 meV more in the first or 8 meV in the second, and that gain is counted. One that runs out of steps may have up to 50 meV left. The size correction (after Kumagai and Oba) uses a static permittivity of 8.8 to 13.8 by axis.", "Where Zr has a partly filled d or f shell, its levels are less sure, since r²SCAN misplaces such a shell.", "The remaining notes are on the crystal's structure and ground state.", "A real form can lie above another if it is made at high pressure or temperature. DFT can also misrank two forms, as r²SCAN puts rutile above anatase, and hcp Co above bcc.", "The gap of a halide in r²SCAN is typically 25 to 35% too narrow, by our tests."], "caution": "Some of these results are doubtful; see the notes after them.", "values": {"host_band_gap_eV": 8.72, "stable_charges": [3, 2, 1, 0], "transition_levels": [{"charges": "+3/+2", "above_valence_band_eV": 0.58, "below_conduction_band_eV": 8.13}, {"charges": "+2/+1", "above_valence_band_eV": 6.46, "below_conduction_band_eV": 2.25}, {"charges": "+1/0", "above_valence_band_eV": 7.23, "below_conduction_band_eV": 1.49}], "formation_energy_with_fermi_level_at_valence_band_top_eV": {"+3": -12.17, "+2": -11.59, "+1": -5.12, "0": 2.11}, "formation_energy_with_fermi_level_in_mid_gap_eV": -2.87, "growth_for_these_energies": {"favours_the_defect": "most", "chemical_potentials_from_elements_at_0_K_eV": {"Zr": 0.0, "Ba": -2.98}, "in_equilibrium_with": ["elemental Zr", "solid ZrF₄ from the Materials Project"]}, "opposite_growth": {"chemical_potentials_from_elements_at_0_K_eV": {"Zr": -15.89, "Ba": -10.88}, "in_equilibrium_with": ["F₂ gas at 1000 K and 1 bar", "solid Ba₂ZrF₈ from the Materials Project"], "adds_to_formation_energy_eV": 7.99}, "unpaired_electrons": {"+3": 1, "+2": 0, "+1": 1, "0": 2}, "capture_of_a_carrier": {"charge_before": 1, "captures": "hole", "zero_phonon_line_eV": 6.46, "relaxation_energy_eV": 1.74, "mean_phonon_energy_meV": 55, "huang_rhys_factor": 31.7, "classical_barrier_to_nonradiative_capture_eV": 3.21, "emission_peak_if_radiative_eV": 4.73, "emission_width_at_300_K_eV": 0.82}}, "structure": {"cell": {"a": 7.626, "b": 11.514, "c": 5.464}, "sites": [["Ba", "4g", 0, 0.25, 0.4377], ["Zr", "4a", 0.25, 0, 0], ["F", "8m", 0, 0.0658, 0.1586], ["F", "16o", 0.1924, 0.1265, 0.7518]], "relaxed_in": "r²SCAN", "starting_structure": "a measured one from the Crystallography Open Database"}, "ground_state": {"method": "r²SCAN", "program": "our DFT code", "energy_above_hull_meV_per_atom": 9, "magnetic_order": "none"}, "notes_on_the_results": {"notes": ["Aligned by the mean electrostatic potential, HSE06's valence-band top lies 1.04 eV below r²SCAN's, and its conduction-band bottom 0.49 eV above r²SCAN's, whose gap is 7.18 eV with the supercell's settings. Unless it is said below, a deep level stays put while those edges move, so its depth changes by that edge's shift.", "At a charge of +2, it has 6 F at 1.95 to 2.09 Å, where Ba had 10 F at 2.61 to 2.93 Å (of which 4 F are now 3.39 Å away), and lies 0.7 Å off the site, and 2 F atoms have moved 1.1 to 1.2 Å towards the defect's site. At a charge of +1, with one unpaired electron and 84% of the atoms' spin on one Zr, it has 6 F at 2.02 to 2.25 Å, where Ba had 10 F at 2.61 to 2.93 Å (of which 4 F are now 3.33 Å away), and lies 0.5 Å off the site, and 2 F atoms have moved 0.9 Å towards the defect's site. At a charge of +3, with one unpaired electron and 80% of the atoms' spin on eight F, it has 6 F at 1.99 to 2.07 Å, where Ba had 10 F at 2.61 to 2.93 Å (of which 4 F are now 3.35 to 3.38 Å away), and lies 0.8 Å off the site, and 2 F atoms have moved 1.1 Å towards the defect's site. At a charge of 0, with two unpaired electrons and 93% of the atoms' spin on one Zr, it has 8 F at 2.31 to 2.67 Å, where Ba had 10 F at 2.61 to 2.93 Å (of which 2 F are now 3.49 Å away), and lies 0.4 Å off the site.", "At a charge of +1 the defect can capture a hole from the valence-band top, which frees 6.46 eV. The atoms then move, by 3.8 amu^½ Å in mass-weighted distance, and give 1.74 eV to phonons, so the emission peaks at 4.73 eV. Of that relaxation, 0.61 eV is the correction for the cell's size, mostly for the ions' polarisation beyond it. The motion and its forces are only those within the cell. By the forces that set off that motion, the phonons' mean energy is 55 meV, and so the Huang–Rhys factor is 32. That makes the band 0.73 eV wide at half its height in the cold, and 0.82 eV at 300 K. The two states' parabolas cross 3.2 eV up, which is the classical barrier to capture without light. Any error in HSE06's gap passes into these energies. Stiff modes rule the phonons' mean energy, so the Huang–Rhys factor is a lower bound. This isn't the light of a transition within Zr's own d or f shells, which wasn't calculated. The hole is taken from its band's edge, though by this method it first traps itself in this crystal, by 2.06 eV, which would lower the zero-phonon line by as much. In our tests in GaN, this method's emission peaks were 0.15 to 0.9 eV too low.", "With the Fermi level at the valence-band top, the formation energy is 20.63 eV at a charge of −2. By these runs that charge is never stable, and in a larger cell the defect may not keep it.", "F₂ is taken as no richer than at 1000 K and 1 bar, and all else is at 0 K. With the Fermi level less than 5.79 eV above the valence-band top its energy is below zero, so it would form until it had pushed the Fermi level back.", "The level (+3/+2) lies inside r²SCAN's own valence band, and would leave the gap if it moved with that edge to HSE06's. By this method, the last hole at a charge of +3 is bound hardly more deeply, if at all, than one that traps itself in the perfect crystal, which gains 2.06 eV with its self-interaction avoided. So it may belong or pass to the host, and that charge may not be stable. Each charge's spin was chosen at a k-point that splits degenerate levels, and in PBEsol unless another came close there, so a higher one may be the true one. Only the nearest neighbours are listed, so longer bonds may be left out. HSE06 often makes so wide a gap too narrow, by a few tenths of an eV or, in the widest, by over 2 eV, so levels may lie further from one edge or both than is given, and one just inside the true gap may be missed. The edges' error also passes into the formation energies of charged states, and of those with a shallow or localised carrier.", "The remaining notes are on the crystal's structure and ground state.", "The crystal lies 9 meV per atom above another structure of this formula, a measured one (COD 2106543) in space group P2_1/c."], "on_the_method": {"known_error": "This sort of defect wasn't checked systematically, but donors' levels deeper than 0.1 eV were 0.4 eV from measured ones on average, and anion vacancies' 0.6 eV; formation energies were 0.5 eV off for Schottky and Frenkel pairs, nearly all in halides, and a like calculation of neutral oxygen vacancies was 0.8 eV off."}}, "run_times": {"this_property": ["Our DFT code, r²SCAN single point (16 atoms, 48 k-points): 11 s on 4 vCPUs (AMD EPYC).", "Our DFT code, HSE06 single point with band energies (16 atoms, 36 k-points, bands at 3 k-points): 67 s on 16 vCPUs (AMD EPYC).", "Our DFT code, r²SCAN single point with band energies (16 atoms, 90 k-points, bands at 4 k-points): 16 s on 4 vCPUs (AMD EPYC).", "Our DFT code, r²SCAN DFPT Γ-point phonons, permittivity and Born charges with their ground state (16 atoms, 48 k-points, further k-points of its own for the field's response): 29 s on 16 vCPUs (AMD EPYC).", "pydefect, finite-size charge corrections, 23 runs: 2 to 3 s each on 4 vCPUs (AMD EPYC), summing to 52 s.", "Its runs, timed or not, include those on the perfect crystal, and any on an element, but not those behind its hull of competing phases."]}}